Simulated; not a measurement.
{"formula": "Ce5YS6", "space_group": "C2/m", "property": "relaxed structure and formation energy", "method": {"name": "r²SCAN", "program": "dft", "known_error": "On compounds other than oxides and halides in our tests, it missed measured formation enthalpies by 0.06 eV per atom and volumes by 1.6% on average. Its competing phases and elements may have used any of our builds. Put on one zero, their energies agreed within 0.13 meV per atom in nine of ten, but about one magnetic run in fifty ended in another state."}, "notes": ["A learned potential took the relaxation's first steps, and DFT finished it. No distortion of lower symmetry was looked for, except any that an order of spins or orbitals brings, so the crystal may be unstable against one.", "The hull is built from a list of measured and predicted phases of these elements, in the same method. Most of those were relaxed by a learned potential and then loosely by DFT, which in a few left the potential's cell as it was.", "In our tests the cohesive energies of 22 transition metals missed by 0.4 eV per atom on average, and a compound carries its elements' errors in proportion.", "The states at the Fermi level are averaged over about 0.1 eV.", "A label such as Ce1 counts that element's sites, in the structure's order.", "The formation energy is relative to fcc Ce, hcp Y (ferromagnetic in r²SCAN, unlike the real metal; the moments lower that metal by about 40 meV per Y atom) and orthorhombic S₈.", "Our list of phases has no other structure of this formula, so none was compared.", "r²SCAN leaves the 4f electron of trivalent Ce at the Fermi level, which can make an insulator a metal. A partly filled 4f shell has several states in r²SCAN, and a calculation can end in one that is up to 0.1 eV per atom above the lowest.", "r²SCAN can give a metal moments that are too large, or that the real one lacks, and can choose the wrong order.", "The moment on Ce is the spin alone, without the orbital moment, which opposes the spin and is usually larger."], "caution": "Some of these results are doubtful; see the notes after them.", "values": {"formation_energy_eV_per_atom": -2.334, "energy_above_hull_meV_per_atom": 4, "cohesive_energy_eV_per_atom": 5.81, "band_gap_eV": 0.0, "states_at_fermi_level_per_eV_per_atom": 0.8, "unenhanced_sommerfeld_coefficient_mJ_per_K2_per_mol_of_atoms": 1.89, "density_g_per_cm3": 5.7, "volume_Å3_per_atom": 23.83, "magnetic_order": "antiferromagnetic", "kind_of_order_is_decided_in_this_method": false, "net_moment_μB_per_formula_unit": 0.0, "dimensions_of_bonding": 3, "is_polar": false, "nearest_neighbours_Å": {"Y–S": 2.8, "Ce–S": 2.88}, "neighbours": {"Ce1": "6 S (4 at 2.88 and 2 at 2.95 Å) [CeS₆ octahedron, angles 87 to 93°]", "Ce2": "6 S (2 at 2.88, 2 at 2.89 and 2 at 2.93 Å) [CeS₆ octahedron]", "Ce3": "6 S (4 at 2.88 and 2 at 2.89 Å) [CeS₆ octahedron]", "Y": "6 S (4 at 2.80 and 2 at 2.81 Å) [YS₆ octahedron]", "S1": "1 Y at 2.81 Å and 5 Ce (4 at 2.89 and 1 at 2.95 Å)", "S2": "1 Y at 2.80 Å and 5 Ce (4 at 2.88 and 1 at 2.93 Å)"}, "lowest_mixture_of_other_formulas": [{"formula": "CeS", "space_group": "Fm-3m", "share_of_atoms": 0.667, "formation_energy_eV_per_atom": -2.349, "structure_is_from": "the Materials Project"}, {"formula": "CeYS2", "space_group": "R-3m", "share_of_atoms": 0.333, "formation_energy_eV_per_atom": -2.317, "structure_is_by_analogy": true}], "energy_above_that_mixture_meV_per_atom": 4}, "structure": {"cell": {"a": 7.05, "b": 12.212, "c": 7.048, "beta": 109.51}, "sites": [["Ce", "2a", 0, 0, 0], ["Ce", "4g", 0, 0.3309, 0], ["Ce", "4h", 0, 0.1663, 0.5], ["Y", "2d", 0, 0.5, 0.5], ["S", "4i", 0.258, 0, 0.7459], ["S", "8j", 0.2431, 0.3378, 0.7432]], "relaxed_in": "r²SCAN", "before_relaxation": {"source": "a calculated one from the Alexandria database", "space_group": "C2/m", "cell": {"a": 6.931, "b": 12.008, "c": 6.93, "beta": 109.5}, "sites": [["Ce", "2a", 0, 0, 0], ["Ce", "4g", 0, 0.3321, 0], ["Ce", "4h", 0, 0.1664, 0.5], ["Y", "2d", 0, 0.5, 0.5], ["S", "4i", 0.2546, 0, 0.7476], ["S", "8j", 0.2458, 0.3359, 0.7456]]}}, "notes_on_the_results": {"notes": ["Through their 6 S, Ce1 and Ce2 each share edges with 10 Ce and 2 Y, and corners with 4 Ce (Ce–S–Ce 177°) and 2 Y. Through its 6 S, Ce3 shares edges with 9 Ce and 3 Y, and corners with 6 Ce (Ce–S–Ce 177°). Through its 6 S, Y shares edges with 12 Ce, and corners with 6 Ce.", "The relaxed crystal is itself among the listed phases, one from Alexandria.", "The magnetic order is undecided, since the lowest states are too close to rank with confidence."]}, "run_times": {"relaxation_and_ground_state": ["The learned potential PET-MAD, first guess at the structure, which DFT may not use (12 atoms): 15 s on 4 vCPUs (AMD EPYC).", "r²SCAN single point (12 atoms, 36 k-points, spin-polarised): 16 min on 4 vCPUs (Intel Xeon).", "r²SCAN single point, 24 runs (spin-polarised): from 68 s (12 atoms, 5×5×5 k-mesh, light settings) to 28 min (24 atoms, 75 k-points, light settings) on 16 vCPUs, summing to 2.1 h.", "r²SCAN single point, 2 runs (24 atoms, 144 k-points, spin-polarised): 92 to 98 min each on 32 vCPUs (Intel Xeon).", "r²SCAN relaxation, with its SCF unconverged, 2 runs (12 atoms, spin-polarised): 2.5 min (135 k-points) and 7.0 min (288 k-points) on 16 vCPUs (Intel Xeon).", "r²SCAN relaxation (12 atoms, 135 k-points, spin-polarised, 7 steps): 29 min on 16 vCPUs (Intel Xeon).", "r²SCAN relaxation, 3 runs (spin-polarised, 4 steps): from 28 min (12 atoms, 288 k-points) to 2.7 h (24 atoms, 144 k-points) on 32 vCPUs (Intel Xeon), summing to 5.1 h.", "r²SCAN single point (12 atoms, 5×5×5 k-mesh, light settings): 34 s on 4 vCPUs (Intel Xeon).", "r²SCAN single point, 13 runs (24 atoms, spin-polarised): from 99 s to 7.4 min (both of those: 90 k-points, light settings) on 16 vCPUs (Intel Xeon), summing to 42 min.", "r²SCAN single point, with its SCF unconverged, 2 runs (12 atoms, spin-polarised): 2.8 min (5×5×5 k-mesh, light settings) and 25 min (288 k-points) on 16 vCPUs (Intel Xeon).", "r²SCAN relaxation, 2 runs (24 atoms, spin-polarised, 4 steps): 4.2 min (72 k-points) and 7.6 min (144 k-points) on 16 vCPUs (Intel Xeon).", "r²SCAN single point with band energies (24 atoms, 144 k-points, bands at 226 k-points, spin-polarised): 7.1 min on 16 vCPUs (Intel Xeon).", "Together these used 331 vCPU-hours."]}}